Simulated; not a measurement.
{"property": "core-level binding energies and their shifts (XPS)", "surface": "β-Si₃N₄(10-10) with 4.5 NH₂ and 4.5 NH per nm²", "species": "HfCl4 (hafnium tetrachloride), adsorbed whole. Its Hf is bonded to 2 N of the surface. It accepts 2 hydrogen bonds.", "structure_from": "r²SCAN+rVV10 in our DFT code relaxed it, after a search with a learned potential. It's the lowest structure found in which the adsorbate stays whole, and its reactions, which may lead lower, weren't searched for. In that functional it lies at -2.13 eV from the clean slab and the free adsorbate.", "series": ["Core levels after adsorption of the compounds MCl4 on β-Si₃N₄(10-10) with 4.5 NH₂ and 4.5 NH per nm², changing the central atom M", "Core levels after adsorption of HfCl4 on NHx-ended silicon nitride, changing its form and face"], "slab": "The slab was cut from the bulk crystal, with six planes of Si. Its lowest layers are held at the bulk's places, and their cut bonds are capped with H. Its top was annealed with the learned potential PET-MAD-S 1.6, and r²SCAN+rVV10 then chose among several forms. Here its cell has 36 Si, 54 N, 30 H, Hf and 4 Cl in all, on 1.32 nm², which makes 0.76 of the added species per nm².", "definition": "A binding energy is the energy that takes one electron out of that atom's core shell, with the other electrons relaxed and the nuclei held, as in the main line of an X-ray photoelectron spectrum (XPS). It counts from the clean face's vacuum level, with the substrate's own lines held where they are on the clean face, as spectra are aligned in practice. A measured spectrum counts from the sample's Fermi level, and so lies several eV lower, so it's the distances between the lines here, the substrate's included, that compare with one. A shift is this line less the other, so that a positive one is a higher binding energy. Its initial-state part is the change in the depth of the shell's Kohn–Sham level without a hole, and its final-state part is the rest, which is negative where the hole is better screened. Satellites, multiplets and vibrations are left out.", "method": "Plane-wave PAW DFT in VASP 6.6.1, in r²SCAN, HSE06 and PBEsol, all on that one structure, with a cutoff of 450 eV, real-space projectors, Gaussian smearing of 0.05 eV, the Γ point, and the Coulomb kernel cut off across the vacuum. The PAW files are Si_GW, N_GW, H, Hf_sv_GW and Cl_GW. Each energy is the difference of two self-consistent total energies, with and without the hole (ΔSCF). The hole is spherical and has no spin, and the rest of the core is frozen. The runs have no spin. The electron leaves the slab. Our own classical correction turns the thin slab, with a hole in every cell, into a thick solid with one hole. It treats the hole as a charge in a layered dielectric (after Komsa and Pasquarello, Phys. Rev. Lett. 110, 095505, 2013), whose permittivity is the slab's own answer to a field in r²SCAN. With a hole the bands' fillings are held, with few or no empty bands, so VASP's warnings of too few bands and of their order are expected. The energy is minimised until a step gains under 3 meV, or for at most 16 steps (twice, if those still gain over 30), in PBEsol from the ground state's orbitals, and then in each other functional from the last one's. That aims at the state which grows out of the ground state, though where the hole pulls an empty level down, electrons can drift into it. Charges are Bader's, from critic2, and count the hole's own. They're only a rough guide to a shift, since a hole makes its atom's basin swell, and the border between two atoms of one element moves easily. So a species' gain of Bader electrons overstates what the hole draws from the slab, most of all where its atom is bonded to the surface. A bond here is a distance within about 0.4 Å of the sum of two covalent radii.", "scale": "The calculation gives only differences, so each functional is made to match one measured line of each element, which no shift depends on: Hf 4f7/2 at 14.2 eV from the Fermi level in hafnium (as given by the X-Ray Data Booklet), with HSE06 made to match r²SCAN on HfCl4 gas instead; Cl 2p3/2 at 207.39 eV in HCl gas (as given by Beach, 1985); N 1s at 405.52 eV in NH3 gas (as given by Jana and Herbert, 2023); Si 2p3/2 at 107.1 eV in SiH4 gas (our estimate from the 107.3 eV that Ozaki et al., 2016 give for Si 2p, which we take for the doublet's centre). ", "known_errors": "Our lab check was on OH, water and small molecules on oxides, half of them on TiO₂. r²SCAN missed 14 measured shifts between two lines of one element in one sample by 0.30 eV on average, or 11% of their mean size (HSE06 by 0.31 eV and PBEsol by 0.29 eV), and by 1.1 at most, and had the right sign in 14 of the 14 of 0.2 eV or more. It missed 4 distances between lines of unlike elements by 0.34 eV on average, or 0.16% (HSE06 by 0.26 eV and PBEsol by 0.53 eV), and by 0.5 at most. That met our own marks. It had no case like this one, with such a species on this sort of substrate, so these values' errors may be larger. A transition metal's own line in a compound is less sure: r²SCAN missed 6 measured shifts of Ti, Cr, Fe and Co between gases by 0.45 eV on average, or 18% (HSE06 by 0.30 eV). The scale of Hf is set in a metallic crystal, and carries over to other materials less well. On such scales r²SCAN's binding energies of gases were off from measurements by -0.1 to +0.1 eV for Sn, -1.2 to -0.3 eV for Ti, -1.1 to -0.3 eV for Cr, +0.3 to +0.4 eV for Fe and +0.2 to +0.9 eV for Co (at most 0.3%), and no other element was tested. A distance between such a line and another element's has that error too, and shifts between like compounds should be surer. On the molecules by which we chose the PAW files, r²SCAN's shifts differed on average from those of all-electron PySCF, whose whole core relaxes, by 0.04 eV for Hf (2%; 3 molecules; 0.25 eV in the final-state part alone), 0.09 eV for Cl (3%; 7 molecules; 0.03 eV in the final-state part alone), 0.04 eV for N (1%; 8 molecules; 0.02 eV in the final-state part alone) and 0.18 eV for Si (7%; 6 molecules; 0.11 eV in the final-state part alone). In tests on a few insulators and semiconductors, a line moved by 0.03 eV on average and 0.16 at most with the holes twice as far apart, at the same coverage (21 holes, in PBEsol); by 0.03 eV on average and 0.10 at most with a thicker slab (9 holes, in PBEsol); by 0.01 eV on average and 0.08 at most with a finer k-mesh (15 holes, in PBEsol); by 0.03 eV on average and 0.13 at most with a cutoff of 600 eV and exact projectors (9 holes, in r²SCAN). Between our thin slabs of one compound, the distance of the substrate's own lines from each other varies by up to about 0.4 eV (0.7 in SrTiO₃). No shift of a surface species from a free molecule was checked against measurements, and such a one also has the error of the face's vacuum level. The lines are for this coverage, and include the field of the species in the other cells. In three PBEsol tests outside metals, a quarter of the coverage moved a line by 0.14 to 0.37 eV, or 14 to 27% of the species' change to the vacuum level. A line also depends on its structure: bonds 0.02 Å shorter moved one molecule's Hf 4f by 0.22 eV.", "substrate": {"about": "Its own lines are of a hole on one atom near the clean slab's middle, which is only 4 Å under its outermost atoms, moved by their initial-state shifts to the mean of that element's atoms there.", "binding_energy_eV": {"Si 2p3/2": {"r²SCAN": 105.57, "HSE06": 105.59, "PBEsol": 105.45}, "N 1s": {"r²SCAN": 401.35, "HSE06": 401.4, "PBEsol": 401.47}}, "electronic_permittivity_in_the_slab's_middle_in_r²SCAN": 3.7, "change_of_the_vacuum_level_from_the_clean_face's_in_r²SCAN_eV": 1.78}, "lines": [{"line": "Hf 4f7/2", "atom": "Hf1", "which_is": "Hf in HfCl4, bonded to 4 Cl, and to 2 N of the surface", "atoms_like_it_with_itself": 1, "bond_lengths_ang": {"Cl": [2.36, 2.37, 2.42, 2.47], "surface N": [2.3, 2.31]}, "height_over_the_clean_face's_outermost_heavy_atom_ang": 1.7, "binding_energy_eV": {"r²SCAN": 21.13, "HSE06": 21.12, "PBEsol": 20.69}, "shifts": [{"from": "free HfCl4's Hf bonded to 4 Cl", "eV": {"r²SCAN": -3.14, "HSE06": -3.14, "PBEsol": -3.2}, "initial-state_part_in_r²SCAN_eV": -2.09, "final-state_part_in_r²SCAN_eV": -1.05}], "in_r²SCAN": {"bader_charge_without_and_with_the_hole_e": [2.44, 2.45], "species'_gain_of_bader_electrons_with_the_hole": 0.27, "correction_for_the_hole's_images_already_included_eV": 2.6}}, {"line": "Cl 2p3/2", "atom": "Cl2", "which_is": "Cl in HfCl4, bonded to Hf", "atoms_like_it_with_itself": 4, "bond_lengths_ang": {"Hf": [2.36]}, "height_over_the_clean_face's_outermost_heavy_atom_ang": 3.1, "binding_energy_eV": {"r²SCAN": 202.62, "HSE06": 202.62, "PBEsol": 202.65}, "shifts": [{"from": "free HfCl4's Cl bonded to Hf", "eV": {"r²SCAN": -3.51, "HSE06": -3.53, "PBEsol": -3.49}, "initial-state_part_in_r²SCAN_eV": -2.6, "final-state_part_in_r²SCAN_eV": -0.91}], "in_r²SCAN": {"bader_charge_without_and_with_the_hole_e": [-0.64, 0.08], "species'_gain_of_bader_electrons_with_the_hole": 0.14, "range_of_the_like_atoms'_initial-state_shifts_from_this_one_eV": [-0.11, 0.2], "correction_for_the_hole's_images_already_included_eV": 2.71}}, {"line": "N 1s", "atom": "N3", "which_is": "surface N bonded to 2 H and Si, and to Hf of the species", "atoms_like_it_with_itself": 2, "bond_lengths_ang": {"H": [1.02, 1.04], "Si": [1.77], "species Hf": [2.31]}, "hydrogen_bonds": ["donated to N, 1.92 Å from the H", "donated to Cl, 2.44 Å from the H"], "height_over_the_clean_face's_outermost_heavy_atom_ang": 0.0, "binding_energy_eV": {"r²SCAN": 402.73, "HSE06": 402.78, "PBEsol": 402.71}, "shifts": [{"from": "the substrate's own line", "eV": {"r²SCAN": 1.38, "HSE06": 1.37, "PBEsol": 1.23}, "initial-state_part_in_r²SCAN_eV": 0.79, "final-state_part_in_r²SCAN_eV": 0.59}], "in_r²SCAN": {"bader_charge_without_and_with_the_hole_e": [-1.68, -1.5], "correction_for_the_hole's_images_already_included_eV": 2.4}}], "agreement_of_the_functionals": {"shifts_whose_sign_they_agree_on": 3, "shifts_whose_sign_they_disagree_on": 0, "their_mean_span": "0.08 eV, or 3% of the shifts' mean size"}, "clean_face's_top_atoms'_binding_energies_in_r²SCAN_eV": ["N bonded to 2 H and Si, 0.0 Å deep: 402.44", "N bonded to H and 2 Si, 2.2 Å deep: 401.51", "N bonded to 3 Si, 2.4 Å deep: 401.51"], "structure": {"about": "In Å, with z along the outward normal. The atoms with lines are numbered, and the rest of the species and the slab's nearest atoms follow.", "cell_ang": [[11.558, 0.0, 0.0], [-1.572, 11.451, 0.0], [0.0, 0.0, 22.0]], "atoms": ["Hf1 0.00 0.00 0.00", "Cl2 -1.70 0.90 1.37", "N3 -0.72 1.41 -1.68", "Cl 1.27 -1.50 1.33", "Cl 1.54 1.90 0.37", "Cl -1.39 -1.74 -0.96", "H -0.17 2.21 -1.35", "H -1.69 1.67 -1.43", "Si -0.68 1.50 -3.45", "N 1.51 -0.41 -1.69", "H -2.20 -2.64 -3.00", "H 2.18 0.32 -1.41", "H 1.99 -1.28 -1.42", "N -2.93 3.11 -1.71", "N 0.95 1.18 -3.90", "N -1.24 3.08 -3.89", "N -1.75 0.33 -4.10", "H -2.34 3.70 -1.13", "N -2.25 -2.46 -3.99", "Si 1.51 -0.39 -3.46", "Si -2.88 3.41 -3.41"]}, "run_times": ["the ground state of a slab in VASP, in PBEsol and then r²SCAN and then HSE06, with its answer to a field (125 atoms): 1,180 s on 16 vCPUs (AMD EPYC).", "a core hole of a slab in VASP, in PBEsol and then r²SCAN and then HSE06, 3 runs (125 atoms): 660 to 804 s each on 16 vCPUs (AMD EPYC, Intel Xeon)."]}